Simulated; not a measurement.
{"formula": "SrYAgTe3", "space_group": "Cmcm", "property": "band gap", "method": {"name": "HSE06, without phonons or spin–orbit coupling, but for the values that name the coupling", "program": "dft", "known_error": "In our tests on 80 compounds of Cu or Ag, HSE06 missed the measured gap by 0.35 eV on average, and was usually too narrow."}, "notes": ["The change that spin–orbit coupling makes to the gap is from HSE06 made self-consistent with it.", "Coordinates of k are in the reciprocal axes of the conventional cell."], "caution": "The crystal's structure or ground state is in some doubt; see the notes after the results.", "values": {"band_gap_eV": 1.44, "gap_type": "indirect", "valence_top_at": "Γ", "conduction_bottom_at": "zone-boundary point k = (0, 1, 0)", "least_direct_gap_eV": 1.68, "least_direct_gap_at": "zone-boundary point k = (0, 1, 0)", "band_gap_with_spin_orbit_eV": 1.16, "least_direct_gap_with_spin_orbit_eV": 1.47}, "structure": {"cell": {"a": 4.409, "b": 14.651, "c": 11.358}, "sites": [["Ag", "4c", 0, 0.4717, 0.25], ["Sr", "4c", 0, 0.7599, 0.25], ["Y", "4a", 0, 0, 0], ["Te", "4c", 0, 0.0892, 0.25], ["Te", "8f", 0, 0.3571, 0.0556]], "relaxed_in": "r²SCAN+rVV10", "starting_structure": "a calculated one, made by putting other elements into a structure from the Materials Project or the Crystallography Open Database and relaxing it with the learned potential PET-OMat"}, "ground_state": {"method": "r²SCAN+rVV10", "program": "dft", "energy_above_hull_meV_per_atom": 11, "band_gap_eV": 1.1, "band_gap_with_spin_orbit_eV": 0.85, "magnetic_order": "none"}, "notes_on_the_results": {"notes": ["The remaining notes are on the crystal's structure and ground state.", "The crystal lies 11 meV per atom above another structure of this formula, one from OQMD in space group Pnma."]}, "run_times": {"this_property": ["HSE06 single point with band energies (12 atoms, 48 k-points, bands at 1 k-point): 44 s on 16 vCPUs (AMD EPYC).", "HSE06 single point (12 atoms, 12 k-points): 12 s on 16 vCPUs (AMD EPYC).", "HSE06+SOC single point (12 atoms, 12 k-points): 81 s on 16 vCPUs (AMD EPYC).", "Together these used 37 vCPU-minutes."]}}